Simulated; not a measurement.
{"series": "Permittivity and gap: rock-salt BaO with n times 1 Mg for Ba, with its cations in a quasi-random order, stress-free", "what_changes": "the share", "about": "These values are gathered from the members' own records, and the series may have further members that aren't given here. A pair of members is compared in the methods that have both. The methods disagree on it if two put it in opposite orders, each by more than any stated margin, and it's otherwise too close to tell if one is within that margin. Signs are counted likewise. A percentage is null where the mean size is within the margin. Agreement between methods doesn't show that they're right.", "quantities": [{"quantity": "1000 over the mean static permittivity", "methods_and_checks": [{"for": ["n = 0"], "about": "DFT in VASP at 0 K, in small ordered cells, from structures that the learned potential PET-MAD proposed. Each functional has its own relaxations. Of the checks against measurements that bear on such cells, r²SCAN+rVV10 passed 2 and missed none, as the members' records say."}, {"for": ["n = 1 in 16 formula units, Ba₁₅MgO₁₆", "n = 2 in 16 formula units, Ba₁₄Mg₂O₁₆", "n = 4 in 16 formula units, Ba₁₂Mg₄O₁₆"], "about": "DFT in VASP at 0 K, in small ordered cells, from structures that the learned potential PET-MAD proposed. Each functional has its own relaxations. Of the checks against measurements that bear on such cells, r²SCAN+rVV10 passed 2 and missed 1, as the members' records say. It missed the check of changes with doping and alloying. A doped cell is one arrangement in one shape of cell, either of which can decide the sign of a change."}], "members": [{"member": "n = 0", "note": "Its own record lists a doubt.", "r²SCAN+rVV10": 18.8, "PBEsol": 9.2, "LDA": 10.5}, {"member": "n = 1 in 16 formula units, Ba₁₅MgO₁₆", "note": "By formal charges, its ions' shifts give a polarisation in µC/cm² of 11.4 in r²SCAN+rVV10, 12.5 in PBEsol and 12.1 in the LDA. Its own record lists a doubt.", "r²SCAN+rVV10": 28.6, "PBEsol": 19.6, "LDA": 21.9}, {"member": "n = 2 in 16 formula units, Ba₁₄Mg₂O₁₆", "note": "By formal charges, its ions' shifts give a polarisation in µC/cm² of 21.3 in r²SCAN+rVV10, 22.5 in PBEsol and 21.9 in the LDA. Its own record lists a doubt.", "r²SCAN+rVV10": 37.6, "PBEsol": 29.8, "LDA": 32.6}, {"member": "n = 4 in 16 formula units, Ba₁₂Mg₄O₁₆", "note": "By formal charges, its ions' shifts give a polarisation in µC/cm² of 30.5 in r²SCAN+rVV10, 25.3 in PBEsol and 28.7 in the LDA. Its own record lists a doubt.", "r²SCAN+rVV10": 52.6, "PBEsol": 58.6, "LDA": 50.7}], "agreement": {"margin": 0.6, "all methods": {"on_each_member's_sign": {"agree": 4, "disagree": 0}, "on_each_pair's_order": {"agree": 6, "disagree": 0}}, "PBEsol against r²SCAN+rVV10": {"on_each_member's_sign": {"agree": 4, "disagree": 0}, "on_each_pair's_order": {"agree": 6, "disagree": 0}, "mean_difference": -5.1, "mean_absolute_difference_as_percent_of_the_mean_size": 23.5, "mean_absolute_difference_in_changes_between_members_as_percent_of_their_mean_size": 43.5}, "LDA against r²SCAN+rVV10": {"on_each_member's_sign": {"agree": 4, "disagree": 0}, "on_each_pair's_order": {"agree": 6, "disagree": 0}, "mean_difference": -5.48, "mean_absolute_difference_as_percent_of_the_mean_size": 15.9, "mean_absolute_difference_in_changes_between_members_as_percent_of_their_mean_size": 18.9}}}, {"quantity": "the permittivity between fields of ±1 MV/cm along the most polarisable axis", "methods_and_checks": [{"for": ["n = 0"], "about": "DFT in VASP at 0 K, in small ordered cells, from structures that the learned potential PET-MAD proposed. Each functional has its own relaxations. For such cells it has no check against measurements."}, {"for": ["n = 1 in 16 formula units, Ba₁₅MgO₁₆", "n = 2 in 16 formula units, Ba₁₄Mg₂O₁₆", "n = 4 in 16 formula units, Ba₁₂Mg₄O₁₆"], "about": "DFT in VASP at 0 K, in small ordered cells, from structures that the learned potential PET-MAD proposed. Each functional has its own relaxations. For such cells it has no check against measurements. A doped cell is one arrangement in one shape of cell, either of which can decide the sign of a change."}], "members": [{"member": "n = 0", "note": "Its own record lists a doubt.", "r²SCAN+rVV10": 51.3, "PBEsol": 88.2, "LDA": 82.2}, {"member": "n = 1 in 16 formula units, Ba₁₅MgO₁₆", "note": "Its own record lists a doubt.", "r²SCAN+rVV10": 34.8, "PBEsol": 49.8, "LDA": 44.5}, {"member": "n = 2 in 16 formula units, Ba₁₄Mg₂O₁₆", "note": "Its own record lists a doubt.", "r²SCAN+rVV10": 26.7, "PBEsol": 33.7, "LDA": 31.0}, {"member": "n = 4 in 16 formula units, Ba₁₂Mg₄O₁₆", "note": "Its own record lists a doubt.", "r²SCAN+rVV10": 21.2, "PBEsol": 19.6, "LDA": 20.8}], "agreement": {"margin": 1.5, "all methods": {"on_each_member's_sign": {"agree": 4, "disagree": 0}, "on_each_pair's_order": {"agree": 6, "disagree": 0}}, "PBEsol against r²SCAN+rVV10": {"on_each_member's_sign": {"agree": 4, "disagree": 0}, "on_each_pair's_order": {"agree": 6, "disagree": 0}, "mean_difference": 14.3, "mean_absolute_difference_as_percent_of_the_mean_size": 45.1, "mean_absolute_difference_in_changes_between_members_as_percent_of_their_mean_size": 125.5}, "LDA against r²SCAN+rVV10": {"on_each_member's_sign": {"agree": 4, "disagree": 0}, "on_each_pair's_order": {"agree": 6, "disagree": 0}, "mean_difference": 11.1, "mean_absolute_difference_as_percent_of_the_mean_size": 33.8, "mean_absolute_difference_in_changes_between_members_as_percent_of_their_mean_size": 100.9}}}, {"quantity": "the gap, in eV", "methods_and_checks": [{"for": ["n = 0"], "about": "DFT in VASP at 0 K, in small ordered cells, from structures that the learned potential PET-MAD proposed. Each functional has its own relaxations, but for the hybrids and any G₀W₀, which are on the r²SCAN+rVV10 structures. Of the checks against measurements that bear on such cells, HSE06 passed 1 and missed none, as the members' records say."}, {"for": ["n = 1 in 16 formula units, Ba₁₅MgO₁₆", "n = 2 in 16 formula units, Ba₁₄Mg₂O₁₆", "n = 4 in 16 formula units, Ba₁₂Mg₄O₁₆"], "about": "DFT in VASP at 0 K, in small ordered cells, from structures that the learned potential PET-MAD proposed. Each functional has its own relaxations, but for the hybrids and any G₀W₀, which are on the r²SCAN+rVV10 structures. Of the checks against measurements that bear on such cells, HSE06 passed 1 and missed none, as the members' records say. A doped cell is one arrangement in one shape of cell, either of which can decide the sign of a change."}], "members": [{"member": "n = 0", "note": "Its own record lists a doubt.", "r²SCAN+rVV10": 2.28, "PBEsol": 1.84, "LDA": 1.67, "HSE06": 3.31, "dielectric-dependent hybrid": 3.9, "G₀W₀": 3.67}, {"member": "n = 1 in 16 formula units, Ba₁₅MgO₁₆", "note": "Its own record lists a doubt.", "r²SCAN+rVV10": 2.56, "PBEsol": 2.14, "LDA": 2.01, "HSE06": 3.59, "dielectric-dependent hybrid": 4.19}, {"member": "n = 2 in 16 formula units, Ba₁₄Mg₂O₁₆", "note": "Its own record lists a doubt.", "r²SCAN+rVV10": 2.78, "PBEsol": 2.39, "LDA": 2.26, "HSE06": 3.81, "dielectric-dependent hybrid": 4.43}, {"member": "n = 4 in 16 formula units, Ba₁₂Mg₄O₁₆", "note": "Its own record lists a doubt.", "r²SCAN+rVV10": 2.98, "PBEsol": 2.64, "LDA": 2.66, "HSE06": 4.03, "dielectric-dependent hybrid": 4.72}], "agreement": {"margin": 0.02, "all methods": {"on_each_member's_sign": {"agree": 4, "disagree": 0}, "on_each_pair's_order": {"agree": 6, "disagree": 0}}, "PBEsol against r²SCAN+rVV10": {"on_each_member's_sign": {"agree": 4, "disagree": 0}, "on_each_pair's_order": {"agree": 6, "disagree": 0}, "mean_difference": -0.397, "mean_absolute_difference_as_percent_of_the_mean_size": 15.0, "mean_absolute_difference_in_changes_between_members_as_percent_of_their_mean_size": 14.2}, "LDA against r²SCAN+rVV10": {"on_each_member's_sign": {"agree": 4, "disagree": 0}, "on_each_pair's_order": {"agree": 6, "disagree": 0}, "mean_difference": -0.5, "mean_absolute_difference_as_percent_of_the_mean_size": 18.9, "mean_absolute_difference_in_changes_between_members_as_percent_of_their_mean_size": 38.8}, "HSE06 against r²SCAN+rVV10": {"on_each_member's_sign": {"agree": 4, "disagree": 0}, "on_each_pair's_order": {"agree": 6, "disagree": 0}, "mean_difference": 1.04, "mean_absolute_difference_as_percent_of_the_mean_size": 39.1, "mean_absolute_difference_in_changes_between_members_as_percent_of_their_mean_size": 2.6}, "dielectric-dependent hybrid against r²SCAN+rVV10": {"on_each_member's_sign": {"agree": 4, "disagree": 0}, "on_each_pair's_order": {"agree": 6, "disagree": 0}, "mean_difference": 1.66, "mean_absolute_difference_as_percent_of_the_mean_size": 62.6, "mean_absolute_difference_in_changes_between_members_as_percent_of_their_mean_size": 16.4}}}]}